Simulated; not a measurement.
{"formula": "K2Ca(CO3)2", "space_group": "R-3m", "property": "relaxed structure and ground state", "method": {"name": "optB88-vdW", "program": "VASP 6.6.1", "in_general": "The crystal is relaxed with density functional theory in VASP, a plane-wave PAW code, using optB88-vdW, a nonlocal van der Waals functional, with spin. DFT starts from a learned potential's guess (PET-MAD or PET-OMat) where that lies near the starting structure, and from the starting structure too where the guess goes far. A few collinear magnetic orders are tried wherever a moment survives, and the relaxation keeps the starting symmetry unless such an order lowers it. All this is at 0 K, for perfectly ordered crystals, without zero-point energy, spin–orbit coupling or a Hubbard U. VASP gives the energies, forces and stresses, and our own optimiser moves the atoms and the cell, with the stress corrected for the finite cutoff."}, "values": {"volume_Å3_per_atom": 13.64, "density_g_per_cm3": 2.64, "formation_energy_eV_per_atom": -2.212, "band_gap_eV": 4.52, "least_direct_gap_eV": 4.52, "magnetic_order": "none"}, "structure": {"cell": {"a": 5.401, "c": 17.817}, "sites": [["K", "6c", 0, 0, 0.2098], ["Ca", "3a", 0, 0, 0], ["C", "6c", 0, 0, 0.4126], ["O", "18h", 0.1387, 0.8613, 0.5869]], "relaxed_in": "optB88-vdW", "starting_structure": "a measured one from the Crystallography Open Database", "before_relaxation": {"space_group": "R-3m", "cell": {"a": 5.382, "c": 18.156}, "sites": [["K", "6c", 0, 0, 0.2093], ["Ca", "3a", 0, 0, 0], ["C", "6c", 0, 0, 0.4117], ["O", "18h", 0.1378, 0.8622, 0.5875]]}}, "measured": ["Measured at an unlisted temperature: a = 5.382 Å and c = 18.156 Å (Effenberger and Langhof, Acta Crystallographica C, 1984; COD 9016684). The relaxed volume is 1.2% smaller. In the measured cell, the relaxed fractional coordinates put every atom within 0.02 Å of its measured place."], "notes_on_the_results": {"notes": ["Relaxed K₂Ca(CO₃)₂: space group R-3m, 11 atoms in the primitive cell, 13.64 Å³ per atom, 2.64 g/cm³", "Neighbours: K has 9 O (6 at 2.82 and 3 at 2.95 Å), 4 C (3 at 3.22 and 1 at 3.61 Å) and 3 K at 3.48 Å [3 more C at 3.89 Å]. Ca has 6 O at 2.31 Å [CaO₆ octahedron, angles 86 to 94°]. C has 3 O at 1.30 Å and 4 K (3 at 3.22 and 1 at 3.61 Å). O has 1 C at 1.30 Å, 1 Ca at 2.31 Å and 3 K (2 at 2.82 and 1 at 2.95 Å). The shortest K–Ca distance is 3.74 Å.", "Formation energy: −2.212 eV per atom, from bcc K (space group Im-3m), fcc Ca (space group Fm-3m), graphite (space group P6_3/mmc) and O₂ molecules.", "Magnetism: no moments survive from a start with parallel spins.", "Band gap (optB88-vdW): 4.52 eV, direct, at Γ."]}, "run_times": {"this_calculation": ["VASP, optB88-vdW single point, 2 runs (11 atoms): 34 s (36 k-points, spin-polarised, light settings) and 51 s (196 k-points) on 16 vCPUs (AMD EPYC).", "The learned potential PET-OMat, finite-difference Hessian to precondition DFT's relaxation (11 atoms): 13 s on 4 vCPUs (AMD EPYC).", "VASP, optB88-vdW relaxation (11 atoms, 36 k-points, 3 steps): 64 s on 16 vCPUs (AMD EPYC).", "VASP, optB88-vdW single point with band energies (11 atoms, 108 k-points, bands at 73 k-points): 95 s on 16 vCPUs (AMD EPYC).", "Together these used 66 vCPU-minutes."]}}